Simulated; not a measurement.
{"formula": "Sc2MgGa2", "space_group": "P4/mbm", "property": "surface energy and work function", "of": {"face": "(2 0 1)", "termination": "Ga, with Sc at 0.25 Å beneath it as cut"}, "method": {"name": "r²SCAN on a slab", "program": "dft", "known_error": "In our r²SCAN tests, work functions were 0.2 eV too low on average and up to 0.7 (37 faces of 16 crystals), and five elements' mean surface energies within 21% of measurement; compounds' are untested."}, "notes": ["The surface stress is rough: in our test on one face of a metal, it went from 0.8 to 1.9 N/m with the mesh and the thickness.", "The cut breaks 15.9 Sc–Ga (2.82 to 2.91 Å), 10.6 Sc–Mg (3.28 Å), 5.3 Mg–Ga (2.82 Å) and 2.6 Sc–Sc (3.50 Å) bonds per nm², for the two new faces together.", "The slab is bare and stoichiometric. A learned potential (PET-OMat) chose its cut and starting positions, from which r²SCAN relaxed it. A reconstruction may have been missed, and no other thickness was tried."], "structure": {"cell": {"a": 7.135, "c": 3.907}, "sites": [["Sc", "4g", 0.1732, 0.6732, 0], ["Mg", "2b", 0, 0, 0.5], ["Ga", "4h", 0.3754, 0.8754, 0.5]], "relaxed_in": "r²SCAN", "starting_structure": "a measured one from the Crystallography Open Database", "slab": {"atoms": 50, "thickness_A": 13.2, "surface_cell": {"a": 7.13, "b": 10.58, "gamma": 90.0}}}, "values": {"surface_energy_J_per_m2": 1.24, "work_function_eV": 4.03, "tensile_surface_stress_averaged_over_directions_N_per_m": 0.8, "outer_atoms_move_out_from_slab_middle_A": {"Ga": 0.03}}, "ground_state": {"method": "r²SCAN", "program": "dft", "energy_above_hull_meV_per_atom": 0, "magnetic_order": "none"}, "run_times": {"this_property": ["The learned potential PET-OMat, first guess at the structure, which DFT may not use (10 atoms): 12 s on 4 vCPUs (AMD EPYC).", "The learned potential PET-OMat, screening and relaxations of candidate slabs, 3 runs (at most 112 atoms): from 49 s (1 face) to 4.7 min (11 faces) on 16 vCPUs, summing to 6.3 min.", "r²SCAN relaxation in a fixed cell, 5 runs (cell with vacuum): from 41 s (20 atoms, 60 k-points, 5 steps) to 75 s (50 atoms, 24 k-points, 6 steps) on 16 vCPUs (AMD EPYC), summing to 5.2 min.", "r²SCAN single point, 8 runs: from 21 s (10 atoms, 1,120 k-points) to 1.8 min (50 atoms, 48 k-points, cell with vacuum) on 16 vCPUs, summing to 6.8 min.", "r²SCAN single point (10 atoms, 1,200 k-points): 91 s on 4 vCPUs (AMD EPYC).", "Together these used 5.0 vCPU-hours.", "These runs were for 5 cuts of its faces together."]}}